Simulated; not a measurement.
{"step": "SiBr2I2* → SiBr2I* + I*", "face": "C54-TiSi₂(131)", "about": "Part of a network of reactions for the thermal atomic layer deposition of TiSi2 on itself. The slab was cut from the crystal at rev-vdW-DF2's lattice (a = 4.805, b = 8.267, c = 8.541 Å), and is 7.5 Å thick, with its lowest 50% of atoms held and Si and Ti outermost. In rev-vdW-DF2 its surface energy is 10% above that of the lowest face that was tried, (111), at chemical potentials midway between those of the film's equilibria with its two neighbouring solids. In rev-vdW-DF2's tests of this slab with Cl, CO and an adatom, a finer k-mesh than the energies' moved an energy of adsorption by up to 0.01 eV (0.8%), a wider cell (where the site was the same) by 0.008 eV (0.5%), and more held layers by 0.01 eV (0.7%), where the percentages are of those energies' mean size. By rev-vdW-DF2's static energies this ending would take up more Si even at the film's Si-poor limit, so a lone fragment here binds to a face that would probably be partly covered. The film is taken to be this form of the crystal, though it may grow in another, or be amorphous.", "method": "Plane-wave PAW DFT in our DFT code. rev-vdW-DF2 made the structures and vibrations, from starts that learned potentials proposed, and r²SCAN+rVV10, optB88-vdW and RPBE are single points on those structures. optB88-vdW is close kin to rev-vdW-DF2, so their agreement shows little, and RPBE has no dispersion, so it binds large fragments too weakly. A star marks what is adsorbed. Each fragment is alone in its cell on a clean face, where a film that grows is crowded and rough. Energies are electronic, with no zero-point energy unless they say so. The slab is Ti24Si48, with its lowest 36 atoms held, in a cell of 1.11 nm² by 25 Å, with a dipole correction. Its k-mesh is 2×2 shifted for structures and 3×3 shifted for energies, which are extrapolated from a Gaussian smearing of 0.2 eV. Each energy had a search for lower electronic states. rev-vdW-DF2's also tested for a magnet, and the other methods have spin only where it found one. Wavenumbers are with the slab held still, so by the reduced mass the stretch of a bond to one of its atoms is too low, by up to about half where that atom is much the lighter. Reactants and products are each at their lowest found, and apart, from runs that aren't among those timed here. For a metal complex that any cycle doses, a whole silane, H2, O2, O3 and N2O, that is only among the forms in which it lands from the gas. Free molecules and solids were relaxed in rev-vdW-DF2 too, in cells and meshes of their own, and each method has one cutoff for them and the slab. Atoms count as bonded within 1.22 times the sum of their covalent radii plus 0.1 Å, and hollows of different stacking aren't told apart.", "search": "The learned potential PET-MAD began 18 scans and 40 guesses with the bonds half made, and refined the lowest, which it also tried at 24 other places. Another learned potential climbed from 32 copies of the lowest tops. DFT tried 1 of the lowest paths, and a lower one may exist. Moves between sites and conformers are taken to be faster than the step. One calculator jumped between all these structures, which is the likely cause of any warning on its trajectory's energy.", "known_errors": ["Against 15 barriers of small molecules on Ru, Rh, Ir and NiAl, derived from measurements (three are those of functionals that match molecular beams, one of them RPBE), the mean absolute error was 0.41 eV (46% of the mean size) in rev-vdW-DF2, 0.50 (55%) in r²SCAN+rVV10, 0.35 (39%) in optB88-vdW and 0.16 (18%) in RPBE. On average rev-vdW-DF2 put the 7 from the gas 0.56 eV (77%) too low, the 5 splittings on the surface 0.29 eV (31%) too low and the 3 recombinations 0.28 eV (22%) too high. In rev-vdW-DF2, 29 differences between them of over 0.2 eV (0.87 on average) were 58% off, and 86% had the right sign. So rev-vdW-DF2 missed our pass mark (0.2 eV and 25%, with differences under 50% off and 85% right in sign). RPBE met it. Trends between faces are barely tested. No measured case had a halogen, a precursor or a large ligand, or was on Mo or a silicide.", "A random 162 steps were searched again on PET-MAD alone, about three times as hard and from another seed. In rev-vdW-DF2 its top was over 0.1 eV lower (about 14% of a typical barrier) in 24, and that much higher in 11. Only 10 of the lower ones were converged saddles that lead to the products, and those were at most 0.5 eV lower.", "As a test of the program alone, VASP made r²SCAN+rVV10 single points on the same structures for 1099 steps of smaller fragments without spin. Its barriers differed from our DFT code's by a mean 0.004 eV (0.6% of their mean size), and by at most 0.03."], "outcome": "The top is a saddle that was converged on DFT's forces, with a negative curvature along its mode. DFT relaxations from its two sides gave the structures before and after it. Those could stop at 0.05 eV/Å, so either may be a shelf and no true minimum.", "top_above_the_free_molecule_eV": {"rev-vdW-DF2": -2.78, "r²SCAN+rVV10": -2.63, "optB88-vdW": -2.8, "RPBE": -1.01, "range": "1.79 eV, 78% of their mean size (0.17 eV without RPBE)", "signs": "agree"}, "rates": {"about": "By transition-state theory, at kT/h over the highest in free energy of the top and the two sides, with no tunnelling, diffusion or count of equivalent paths. Where two fragments meet, a constant is per site, and is to be multiplied by both coverages. The adsorbate's atoms vibrate harmonically on a rigid slab, with imaginary modes and those under 50 cm⁻¹ raised to that, which understates the entropy of what is loosely bound.", "°C": [200, 300, 400], "backward": {"rev-vdW-DF2_zero_point_change_to_the_top_eV": -0.01, "rev-vdW-DF2_prefactor_over_the_top_at_300_°C_per_s": "2.7e+12", "log10_rate_constant_per_s": {"rev-vdW-DF2": [-1.7, 0.8, 2.5], "r²SCAN+rVV10": [-2.9, -0.2, 1.7], "optB88-vdW": [-2.1, 0.4, 2.2], "RPBE": [-4.2, -1.3, 0.8], "range": [2.5, 2.1, 1.7], "range_without_RPBE": [1.2, 1.0, 0.8]}}}, "in_rev-vdW-DF2": {"apart": {"SiBr2I*": "Si to 1 Si and 2 Ti; Br to 1 Ti; I to 1 Ti", "I*": "I to 1 Ti"}, "along_the_path": {"before": {"eV_against_the_top_on_the_structures_mesh": -0.08, "parting_Si2–I4_Å": 2.75, "bonded": "Br to 1 Ti; Si to 1 Ti; I to 1 Ti; I to 2 Ti"}, "top": {"eV_against_the_top_on_the_structures_mesh": 0.0, "parting_Si2–I4_Å": 3.39, "bonded": "Br to 1 Ti; Si to 1 Ti; I to 1 Ti; I to 2 Ti"}, "after": {"eV_against_the_top_on_the_structures_mesh": -1.49, "parting_Si2–I4_Å": 3.71, "bonded": "Br to 2 Si and 1 Ti; Si to 3 Si and 2 Ti; I to 1 Ti; I to 2 Ti"}}, "at_the_top": {"bonds_to_the_slab_Å": {"Br1–Ti(s)": [2.82], "Si2–Ti(s)": [2.66], "I4–Ti(s)": [2.65], "I5–Ti(s)": [2.92, 2.98]}, "own_bonds_Å": {"Br1–Si2": 2.47, "Si2–Br3": 2.27, "Si2–I5": 2.97}, "bader_charge_e": -1.09, "bader_charges_e": {"Br1": -0.53, "Si2": 0.92, "Br3": -0.6, "I4": -0.46, "I5": -0.42}, "work_function_eV": {"clean": 4.38, "with_it": 4.84}, "d_band_centre_of_the_bonded_atoms_when_clean_eV": 1.09, "largest_move_of_a_slab_atom_Å": 0.51, "wavenumbers_cm-1": "52i 24 31 38 42 66 69 75 86 92 105 118 132 244 381", "structure_Å": "Br1 0.00 0.00 2.09; Si2 -2.28 0.94 2.15; Br3 -2.69 1.18 4.37; I4 -0.48 3.76 2.69; I5 -3.49 -1.77 2.17; Ti(s) 0.79 0.58 -0.55; Ti(s) -3.78 0.30 0.05; Ti(s) -0.15 3.60 0.07; Ti(s) -2.92 -2.67 -0.54"}}, "notes": ["SiBr2I2* has no energy, as it relaxed to SiBr2* + 2 I*.", "Past the top further bonds part, to give SiBr* + Br* + 2 I*, so the path doesn't end at the equation's products, and any backward rate follows only from detailed balance."], "doubts": ["Some of these results are doubtful; see the notes after them."], "notes_on_the_results": {"doubts": ["On PET-MAD the molecule broke as it landed in 92 of 112 tries, so it probably also has a faster way to split than this one."]}, "run_times": ["a search for a fragment's poses with the learned potential PET-MAD (77 atoms): 1,391 s on 16 vCPUs (Intel Xeon).", "a search for a step's saddles with the learned potential PET-MAD (77 atoms): 1,036 s on 16 vCPUs (AMD EPYC).", "rev-vdW-DF2 search for a saddle and its ends in our DFT code, with the learned potential PET-MAD choosing the steps, 3 runs (77 atoms): 149 to 320 s each on 16 vCPUs (AMD EPYC).", "rev-vdW-DF2 relaxation of a slab in our DFT code (72 atoms): 31 s on 16 vCPUs (AMD EPYC).", "rev-vdW-DF2 single point on a slab in our DFT code, with a search for lower electronic states, 3 runs (72 to 77 atoms): 14 to 344 s each on 16 vCPUs (AMD EPYC).", "r²SCAN+rVV10 single point on a slab in our DFT code, with a search for lower electronic states, 2 runs (72 to 77 atoms): 101 to 104 s each on 16 vCPUs (AMD EPYC).", "optB88-vdW single point on a slab in our DFT code, with a search for lower electronic states, 2 runs (72 to 77 atoms): 31 to 77 s each on 16 vCPUs (AMD EPYC, Intel Xeon).", "RPBE single point on a slab in our DFT code, with a search for lower electronic states, 2 runs (72 to 77 atoms): 23 to 40 s each on 16 vCPUs (AMD EPYC, Intel Xeon).", "searches for saddles and their ends with a learned potential, and not DFT (77 atoms): 23 s on one shared H100.", "rev-vdW-DF2 force constants of an adsorbate by finite differences in our DFT code (77 atoms): 249 s on 16 vCPUs (AMD EPYC)."]}